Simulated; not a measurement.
{"title": "SiH₂* → SiH* + H*, bridging the two atoms of one dimer (Si and Si) on Si(001)-2×1, with one P atom in the nearest like top site that isn't bonded to the site", "sort": "decomposition of an adsorbed fragment", "process": "epitaxy on Si from the vapour, or its doping, pretreatment or contamination", "equation": "SiH₂* → SiH* + H*", "surface": "Si(001)-2×1, with one P atom in the nearest like top site that isn't bonded to the site: rows of dimers, eight to a cell. It is clean but for the reacting site. The site is the two atoms of one dimer (Si and Si), which the group bridges. In the equation, * marks a group on the surface.", "series": [{"series": "decomposition of an adsorbed fragment, as a guest atom changes (reaction: SiH₂* → SiH* + H*; crystal: Si; face: (001)-2×1; cover of the other sites: none; bridging the two atoms of one dimer (Si and Si))", "what_changes": "a guest atom", "here": "with one P atom in the nearest like top site that isn't bonded to the site"}, {"series": "decomposition of an adsorbed fragment, as the site changes (reaction: SiH₂* → SiH* + H*; crystal: Si; face: (001)-2×1; cover of the other sites: none; a guest atom: with one P atom in the nearest like top site that isn't bonded to the site)", "what_changes": "the site", "here": "bridging the two atoms of one dimer (Si and Si)"}], "method": {"slab": "The slab has 7 atomic layers, and was built at the bulk's r²SCAN+rVV10 lattice constants. Its lowest two layers are held, as is the underside's ending of H. The top's reconstruction and cover were chosen, and weren't tested against others. For this record DFT relaxed all but the 64 held atoms of the slab's 147 (Si₁₁₂PH₃₄), in a periodic cell of 15.37 by 15.37 Å at 90° (2.36 nm²) that is 25 Å high.", "dft": "Plane-wave PAW DFT in our DFT code, with a cutoff of 510 eV (around which the plane waves fade out), the single k-point (0.25, 0.25), Gaussian smearing of 0.02 eV and a dipole correction. Structures were converged on r²SCAN+rVV10's own forces, to 0.03 eV/Å unless a doubt says otherwise, by our optimiser, in which a learned potential only chooses the next point. Each energy is then a single point with a search for lower electronic states, magnetic ones included. The values in HSE06-D3(BJ), rev-vdW-DF2 and RPBE are such single points on r²SCAN+rVV10's structures, and not those methods' own minima or saddles. RPBE has no dispersion term, so can put a state that dispersion binds, as it does a large adsorbed molecule, far too high.", "search": "Paths were searched with the potential PET-MAD (PET-MAD-S 1.6, learned from r²SCAN without spin), with D3(BJ) added. From 4 choices of reacting atoms it relaxed 97 poses with the bonds half made, tried to climb from 7 of them to saddles, and drove the bonds from 10 other starts, and found 13 paths, repeats included. The choices were of these sorts: the group's H moves to a surface P atom that is two bonds from its site; the group's H moves to a surface Si atom that is two bonds from its site. 3 of the lowest paths were then tried in DFT. The record gives one that runs downhill from the gas if there is one, and otherwise the lowest, preferring those without side reactions. Each saddle has a negative curvature in DFT, and was followed down on both sides. A lower path, or another reaction altogether, may exist.", "zero_point_terms": "They are harmonic, from the vibrations of 9 atoms at and around the reacting bonds, with all the others held. Each is for r²SCAN+rVV10's own states, and needn't suit a method whose value is between others.", "warnings": "The optimiser's points go through the program's interface for dynamics, which can warn of a trajectory's energy whenever the search jumps to an unrelated structure. A real change of electronic state at a given structure shows against its single point, and is then listed as a doubt."}, "known_errors": ["This sort of step missed our check against measurements. Against a barrier that we estimated from the measured lifetime of SiH₃ on Si(001) and an assumed prefactor, with zero-point terms added and the lowest of our mechanisms, r²SCAN+rVV10 was 0.34 eV too low (36% of its size). On the same structures the error was 0.34 eV (37%) in HSE06-D3(BJ), 0.53 eV (56%) in rev-vdW-DF2, 0.40 eV (43%) in RPBE.", "In 94 random steps of this kind, a second search with two to four times the tries found a path more than 0.1 eV lower, or one with no barrier, in 6, where barriers averaged 1.0 eV. Six slower ones hadn't ended, and neither search can find a mechanism that wasn't among its routes.", "On our structures, mostly of non-metals, VASP's single points repeated 133 of r²SCAN+rVV10's barriers to 0.008 eV on average (1% of their mean size), and 159 reaction energies to 0.012 eV (1%). A finer k-mesh moved such values by under 0.01 eV on average (under 1%), and by 0.17 eV at most.", "Energies are electronic ones, extrapolated to no smearing, with no zero-point, thermal or entropy terms and no spin–orbit coupling. They hold for this slab and coverage, and the slab's size wasn't varied for this case."], "reacting_bonds": {"site_and_mechanism": "the group's H moves to a surface Si atom that is two bonds from its site", "bonds_to_form": ["H147–Si8"], "bonds_to_break": ["Si145–H147"]}, "outcome": "One saddle was found on the path.", "values": [{"quantity": "barrier", "definition": "The energy of the saddle less that of the surface before the step.", "eV": {"r²SCAN+rVV10": 0.81, "HSE06-D3(BJ)": 0.88, "rev-vdW-DF2": 0.7, "RPBE": 0.76}, "agreement": "The slab's 3 methods with dispersion span 0.18 eV, or 22% of r²SCAN+rVV10's value.", "zero_point_term_to_add_eV": {"r²SCAN+rVV10": -0.1}}, {"quantity": "reverse barrier", "definition": "The energy of the saddle less that of the path's end.", "eV": {"r²SCAN+rVV10": 0.89, "HSE06-D3(BJ)": 0.94, "rev-vdW-DF2": 0.86, "RPBE": 0.87}, "agreement": "The slab's 3 methods with dispersion span 0.08 eV, or 9% of r²SCAN+rVV10's value.", "zero_point_term_to_add_eV": {"r²SCAN+rVV10": -0.08}}, {"quantity": "reaction energy", "definition": "The energy of the path's end less that of the surface before the step. It's negative where the step releases energy. The product is the minimum in which this path ends, and may not be the lowest.", "eV": {"r²SCAN+rVV10": -0.08, "HSE06-D3(BJ)": -0.06, "rev-vdW-DF2": -0.16, "RPBE": -0.11}, "agreement": "The slab's 3 methods with dispersion agree on the sign, and span 0.10 eV. RPBE, without dispersion, has the same sign as r²SCAN+rVV10.", "zero_point_term_to_add_eV": {"r²SCAN+rVV10": -0.02}}], "rate_constants": {"about": "log₁₀ of rates in s⁻¹ over one saddle at one site, by harmonic transition-state theory. Each takes its method's energies, and r²SCAN+rVV10's quantum vibrations of the atoms that the zero-point terms cover, with those under 50 cm⁻¹ raised to that. The spread is that of the methods with dispersion. It isn't the whole error, since tunnelling, other paths, anharmonic motion and the other atoms' entropy are left out. None is given where a barrier is too low for the theory, or from a molecule that the method binds by under 3kT. They haven't been checked against measurements, and aren't rates of growth or etching.", "tables": [{"of": "From the surface before the step over the saddle.", "rates": [{"celsius": 400, "log10_per_second": {"r²SCAN+rVV10": 7.4, "HSE06-D3(BJ)": 6.9, "rev-vdW-DF2": 8.3, "RPBE": 7.8}, "spread_in_decades": 1.4}, {"celsius": 600, "log10_per_second": {"r²SCAN+rVV10": 8.7, "HSE06-D3(BJ)": 8.3, "rev-vdW-DF2": 9.4, "RPBE": 9.0}, "spread_in_decades": 1.1}, {"celsius": 800, "log10_per_second": {"r²SCAN+rVV10": 9.5, "HSE06-D3(BJ)": 9.2, "rev-vdW-DF2": 10.1, "RPBE": 9.8}, "spread_in_decades": 0.9}, {"celsius": 1000, "log10_per_second": {"r²SCAN+rVV10": 10.1, "HSE06-D3(BJ)": 9.8, "rev-vdW-DF2": 10.5, "RPBE": 10.3}, "spread_in_decades": 0.7}]}, {"of": "Backwards from the path's end over the saddle.", "rates": [{"celsius": 400, "log10_per_second": {"r²SCAN+rVV10": 6.8, "HSE06-D3(BJ)": 6.5, "rev-vdW-DF2": 7.1, "RPBE": 7.0}, "spread_in_decades": 0.6}, {"celsius": 600, "log10_per_second": {"r²SCAN+rVV10": 8.3, "HSE06-D3(BJ)": 8.0, "rev-vdW-DF2": 8.5, "RPBE": 8.4}, "spread_in_decades": 0.5}, {"celsius": 800, "log10_per_second": {"r²SCAN+rVV10": 9.2, "HSE06-D3(BJ)": 9.0, "rev-vdW-DF2": 9.4, "RPBE": 9.3}, "spread_in_decades": 0.4}, {"celsius": 1000, "log10_per_second": {"r²SCAN+rVV10": 9.8, "HSE06-D3(BJ)": 9.6, "rev-vdW-DF2": 10.0, "RPBE": 9.9}, "spread_in_decades": 0.4}]}]}, "notes": ["A separate search over sites and conformers found no product of this equation alone that lies more than 0.05 eV below this path's.", "HSE06-D3(BJ)'s values are less sure, since the program warned of the surface before the step, the saddle and the path's end (dispersion reference change)."], "states": {"about": "All of these are r²SCAN+rVV10's, unless a key names another method. An atom's number is its place in the cell, and a bonded neighbour is any atom within about 1.3 times the sum of the covalent radii, which at a saddle can be a mere contact. Energies count from the surface before the step, with any arriving gas far away. An imaginary wavenumber is from DFT's curvature along a direction that the optimiser's model gave, so its size is a lower limit. Stiff vibrations are the harmonic ones above 1300 cm⁻¹, of the atoms around the reacting bonds alone. Bader's charges are left out where their basins were doubtful, and on a slab with covalent bonds between like atoms, where their signs can mislead. Löwdin's are on another scale, and are too positive by the electrons that their orbitals miss, as their mean shows. Atoms' moments are Hirshfeld's. A slab's gap and edges are those of the whole thin slab at its k-points, surface states and underside included, so they aren't the material's own. Those points omit Γ, so they can overstate even the slab's gap, and serve only to compare states. The dipole is the whole cell's, and is positive where its positive end is on top.", "in_order": [{"state": "the surface before the step", "is": "a minimum", "energy_eV": 0.0, "lengths_Å": {"H147–Si8": 3.87, "Si145–H147": 1.48}, "stiff_vibrations_per_cm": [2199, 2227], "bonded_neighbours_Å": {"Si8": "P7 2.31, Si20 2.35, Si24 2.36", "Si145": "H146 1.48, H147 1.48, Si12 2.32, Si11 2.32", "H147": "Si145 1.48"}, "loewdin_charges_e": {"Si8": 0.14, "Si145": 0.35, "H147": -0.04, "mean of all atoms": 0.04}, "moments_muB": {"cell": 1.0, "Si8": 0.57}, "gap_eV": {"r²SCAN+rVV10": 0.61, "HSE06-D3(BJ)": 0.98}, "band_edges_from_the_vacuum_eV": {"r²SCAN+rVV10": {"highest_filled": -5.21, "lowest_empty": -4.61}, "HSE06-D3(BJ)": {"highest_filled": -5.38, "lowest_empty": -4.4}}, "dipole_e_Å": -0.18}, {"state": "the path's start", "is": "a minimum", "energy_eV": 0.0, "lengths_Å": {"H147–Si8": 3.83, "Si145–H147": 1.48}}, {"state": "the saddle", "is": "a saddle", "energy_eV": 0.81, "lengths_Å": {"H147–Si8": 1.68, "Si145–H147": 1.97}, "angles_deg": {"Si145–H147–Si8": 132}, "imaginary_wavenumber_per_cm": 906, "stiff_vibrations_per_cm": [2132], "bonded_neighbours_Å": {"Si8": "H147 1.68, P7 2.32, Si24 2.37, Si20 2.43", "Si145": "H146 1.50, Si12 2.30, Si11 2.33", "H147": "Si8 1.68"}, "loewdin_charges_e": {"Si8": 0.22, "Si145": 0.28, "H147": -0.05, "mean of all atoms": 0.04}, "moments_muB": {"cell": 1.0, "Si145": 0.3, "Si8": 0.2}, "gap_eV": {"r²SCAN+rVV10": 0.51, "HSE06-D3(BJ)": 0.81}, "dipole_e_Å": -0.16}, {"state": "the path's end", "is": "a minimum", "energy_eV": -0.08, "lengths_Å": {"H147–Si8": 1.49, "Si145–H147": 4.15}, "stiff_vibrations_per_cm": [2050, 2177], "bonded_neighbours_Å": {"Si8": "H147 1.49, P7 2.33, Si20 2.37, Si24 2.37", "Si145": "H146 1.51, Si11 2.32, Si12 2.32", "H147": "Si8 1.49"}, "loewdin_charges_e": {"Si8": 0.28, "Si145": 0.07, "H147": -0.04, "mean of all atoms": 0.04}, "moments_muB": {"cell": 1.0, "Si145": 0.36, "Si11": 0.17, "Si12": 0.16}, "gap_eV": {"r²SCAN+rVV10": 0.53, "HSE06-D3(BJ)": 0.89}, "dipole_e_Å": -0.33}]}, "structures": {"about": "Positions in Å of the reacting groups and the atoms that hold them, with the vacuum along +z. The slab is periodic in its plane, so two bonded atoms may be printed a cell apart. The minima and saddles are r²SCAN+rVV10's.", "the path's start": "P7 8.30 3.83 15.06; Si8 10.61 3.84 14.90; Si11 8.40 7.62 14.91; Si12 10.84 7.70 14.90; Si20 11.41 1.95 13.75; Si24 11.40 5.74 13.76; Si145 9.63 7.62 16.88; H146 9.58 8.81 17.76; H147 9.65 6.34 17.63", "the saddle": "P7 8.22 3.85 15.02; Si8 10.53 4.02 14.98; Si11 8.47 7.51 14.95; Si12 10.89 7.67 14.83; Si20 11.40 2.04 13.88; Si24 11.39 5.76 13.62; Si145 9.86 6.80 16.69; H146 9.90 7.28 18.10; H147 10.52 4.97 16.36", "the path's end": "P7 8.30 3.83 15.06; Si8 10.62 3.85 14.95; Si11 8.36 7.61 14.96; Si12 10.88 7.69 14.94; Si20 11.40 1.96 13.74; Si24 11.39 5.75 13.76; Si145 9.63 7.66 16.90; H146 9.58 9.16 17.10; H147 11.10 3.83 16.36"}, "run_times": ["relaxations with the learned potential PET-MAD and D3(BJ) (147 atoms): 60 s on 8 vCPUs (AMD EPYC).", "r²SCAN+rVV10 relaxation in our DFT code, with the learned potential PET-MAD choosing the steps, 7 runs (147 atoms): 188 to 751 s each on 16 vCPUs (AMD EPYC, Intel Xeon).", "r²SCAN+rVV10 single point in our DFT code, with a search for lower electronic states, 10 runs (147 atoms): 120 to 1,020 s each on 16 vCPUs (AMD EPYC, Intel Xeon).", "search for the step's paths with the learned potential PET-MAD and D3(BJ) (147 atoms): 989 s on 16 vCPUs (AMD EPYC).", "r²SCAN+rVV10 search for saddles and their ends in our DFT code, with the learned potential PET-MAD choosing the steps (147 atoms): 2,020 s on 16 vCPUs (AMD EPYC).", "rev-vdW-DF2 single point in our DFT code, with a search for lower electronic states (147 atoms): 118 s on 16 vCPUs (AMD EPYC).", "RPBE single point in our DFT code, with a search for lower electronic states (147 atoms): 76 s on 16 vCPUs (AMD EPYC).", "HSE06-D3(BJ) single point in our DFT code, with a search for lower electronic states (147 atoms): 23 s on one H200.", "rev-vdW-DF2 single points on 2 structures in our DFT code, with a search for lower electronic states (147 atoms): 273 s on 16 vCPUs (AMD EPYC).", "RPBE single points on 2 structures in our DFT code, with a search for lower electronic states (147 atoms): 220 s on 16 vCPUs (AMD EPYC).", "HSE06-D3(BJ) single points on 2 structures in our DFT code, with a search for lower electronic states (147 atoms): 44 s on one H200.", "r²SCAN+rVV10 force constants by finite differences in our DFT code, 3 runs (147 atoms): 1,268 to 1,336 s each on 16 vCPUs (AMD EPYC).", "search for the lowest product with the learned potential PET-MAD and D3(BJ) (147 atoms): 434 s on 16 vCPUs (AMD EPYC)."]}